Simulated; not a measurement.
{"formula": "Co2Si(P2O7)2", "space_group": "C2/c", "property": "effective masses", "method": {"name": "r²SCAN+U without spin–orbit coupling or phonons, as the bare bands' conductivity masses, averaged over each edge's carriers at 300 K", "program": "The DFT code and BoltzTraP2 26.3.1"}, "notes": ["A carrier's mass is the harmonic mean over directions.", "The distance to the next band is the least at one k-point, among the states within 0.1 eV of the edge.", "The moments are held in their order, which a real crystal may have lost at 300 K. Another order, even of nearly the same energy, can halve or double a heavy mass.", "Values are capped at 50 mₑ. A heavier mass is only rough, and the interpolation's noise can make it far too light.", "These masses can depend strongly on the U, and with the same U two codes differed by a quarter in one of our tests. Real carriers in such a crystal may hop as small polarons, which are left out.", "Coordinates of k are in the reciprocal axes of the conventional cell.", "The remaining notes are on the crystal's structure and ground state.", "In our tests on oxides, the gap in r²SCAN with a U missed measured ones by 0.5 eV on average, and was about as often too wide as too narrow.", "r²SCAN+U can choose the wrong magnetic order, or give one to a crystal that really has none."], "caution": "Some of these results are doubtful; see the notes after them.", "values": {"electron_mass_mₑ": "over 50", "electron_masses_by_direction_mₑ": {"along b": "over 50", "along a": "over 50", "normal to the ab plane": "over 50"}, "electron_density_of_states_mass_mₑ": 31, "effective_density_of_conduction_states_at_300_K_per_cm3": 4.4e+21, "conduction_bottom_at": "zone-boundary point k = (0.5, 0.5, −0.5)", "distance_to_the_next_conduction_band_of_its_spin_eV": 0.01, "hole_mass_mₑ": 10, "hole_masses_by_direction_mₑ": {"along b": 3.5, "along a": "over 50", "normal to the ab plane": "over 50"}, "hole_density_of_states_mass_mₑ": 9.4, "effective_density_of_valence_states_at_300_K_per_cm3": 7.3e+20, "valence_top_at": "zone-boundary point k = (0.5, 0.5, −0.5)", "distance_to_the_next_valence_band_of_its_spin_eV": 0.11}, "structure": {"cell": {"a": 16.95, "b": 4.956, "c": 12.269, "beta": 103.25}, "sites": [["Co", "8f", 0.2466, 0.1489, 0.1305], ["Si", "4e", 0, 0.8418, 0.25], ["P", "8f", 0.1249, 0.3658, 0.6339], ["P", "8f", 0.1359, 0.1682, 0.414], ["O", "8f", 0.0445, 0.3488, 0.6762], ["O", "8f", 0.0644, 0.0321, 0.33], ["O", "8f", 0.094, 0.2194, 0.516], ["O", "8f", 0.1426, 0.3449, 0.1179], ["O", "8f", 0.1538, 0.4311, 0.3663], ["O", "8f", 0.1924, 0.1962, 0.7039], ["O", "8f", 0.2048, 0.0269, 0.953]], "relaxed_in": "r²SCAN+U (U = 2.3 eV on Co)", "starting_structure": "a measured one from the Crystallography Open Database"}, "ground_state": {"method": "r²SCAN+U", "program": "dft", "energy_above_hull_meV_per_atom": 0, "magnetic_order": "antiferromagnetic"}, "notes_on_the_results": {"notes": ["Electrons, whose edge lies at the zone-boundary point k = (0.5, 0.5, −0.5): 210 mₑ along b, 610 along a and 37000 normal to the ab plane, with a harmonic mean of 460. Their density-of-states mass, with all bands and valleys, is 31.5 mₑ. At the edge's own wavevector, the next band of its spin lies 0.01 eV higher. Among the states within 0.1 eV of the edge, that vertical distance is no smaller.", "Holes, whose edge lies at the zone-boundary point k = (0.5, 0.5, −0.5): 3.49 mₑ along b, 340 along a and 9200 normal to the ab plane, with a harmonic mean of 10.4. Their density-of-states mass, with all bands and valleys, is 9.43 mₑ. At the edge's own wavevector, the next band of its spin lies 0.12 eV lower. Among the states within 0.1 eV of the edge, that vertical distance falls to about 0.11 eV."], "on_the_method": {"known_error": "We have no test on magnets or on bands as narrow as its electrons' and holes', whose masses depend strongly on the functional and the U, and whose real carriers often hop as small polarons."}}, "run_times": {"this_property": ["r²SCAN+U single point with band energies, 5 runs (42 atoms, 96 k-points, spin-polarised): from 54 s (bands at 2 k-points) to 4.1 min (bands at 320 k-points) on 16 vCPUs (AMD EPYC), summing to 12 min.", "BoltzTraP2, band interpolation and Boltzmann transport (42 atoms, 12 bands, 183 irreducible k-points): 6 s on 4 vCPUs (AMD EPYC).", "Together these used 3.1 vCPU-hours."]}}